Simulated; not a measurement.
{"formula": "Sr2NiIn2", "space_group": "C2/m", "property": "Bader charges", "method": {"name": "r²SCAN, with Bader's analysis of the density", "program": "our DFT code", "known_error": "In our tests on over 100 crystals, our DFT code's and VASP's mean charges of an element differed by 0.01 e in the median, and by about 0.3 e at most, in perchlorates, where our DFT code's match a calculation with all the electrons."}, "notes": ["Sites are numbered by element in the order of the structure's list, and are given only where an element's atoms differ by 0.05 e or more.", "A Bader charge is not an oxidation state: in a salt it's usually smaller, and in an alloy it also counts how the atoms share the space.", "Our own script averages the atoms' charges, and gives any maximum of the density on a bond between two like atoms of a non-metal or metalloid to those atoms.", "Electrons between the atoms, as in an electride, count as an atom's unless the density has a maximum there."], "values": {"mean_charges_e": {"Sr": 1.3, "Ni": -0.88, "In": -0.86}, "charges_of_unlike_sites_e": {"In1": -0.51, "In2": -1.21}, "mean_basin_volumes_Å3": {"Sr": 22.2, "Ni": 23.9, "In": 37.5}}, "structure": {"cell": {"a": 12.153, "b": 4.341, "c": 12.003, "beta": 115.13}, "sites": [["Sr", "4i", 0.0091, 0, 0.16], ["Sr", "4i", 0.1941, 0, 0.6202], ["Ni", "4i", 0.3095, 0, 0.1709], ["In", "4i", 0.3042, 0, 0.9395], ["In", "4i", 0.4838, 0, 0.6218]], "relaxed_in": "r²SCAN", "starting_structure": "a calculated one from the Alexandria database"}, "ground_state": {"method": "r²SCAN", "program": "our DFT code", "energy_above_hull_meV_per_atom": 81, "magnetic_order": "none"}, "run_times": {"this_property": ["Our DFT code, r²SCAN single point with Bader charges (10 atoms, 384 k-points): 24 s on 16 vCPUs (AMD EPYC)."]}}